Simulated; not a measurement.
{"formula": "CeRuSi2", "space_group": "P2_1/m", "property": "orbital make-up of the electronic states", "method": {"name": "r²SCAN, with Löwdin's projections of the states", "program": "our DFT code", "known_error": "In our tests on 61 crystals, our DFT code and VASP agreed within 0.05 eV on a centre and 1 point on a share nine times in ten, but another choice of orbitals often changes a share by 10 to 60% of itself, and typically moves a centre by 0.1 eV, or by 0.3 for an early metal's d and 0.7 for a metal's p."}, "notes": ["Our DFT code projects the states on free atoms' orbitals, made orthogonal by Löwdin's method, and our own script averages over energy, so counts and shares are approximate.", "A shell's centre is the mean energy of the middle 80% of its filled states, over all its element's atoms, and its marks are the means around their 10% and 90% points. Its count includes its share of the bonds, so a formally empty shell has one too.", "Energies are from the Fermi level, and states are counted down to −12 eV, or −17 for Ce 5d and Si 3p. A shell may have gaps between its marks, so its centre is a mean and needn't be a level. Weight in a distant band can pull a mark far out, and the centre too.", "Densities of states are of both spins, and are converged to about 5%, except beside narrow peaks and in dips. Those at the Fermi level are averaged over about 0.1 eV, so beside a steep edge they take in its tail.", "The rest of the states lies in shells that aren't named, such as most elements' outer s, or in no orbital, as between the atoms. Most metals' empty p shells aren't projected on, so their neighbours' counts and shares take in part of that weight.", "The d shell of Ce is wide enough to take in part of the neighbours' states, so its weight in the filled states and at the Fermi level can be too high.", "These states are calculated without spin–orbit coupling, which would split Ce 4f.", "The remaining notes are on the crystal's structure and ground state.", "r²SCAN leaves the 4f electron of trivalent Ce at the Fermi level, which can make an insulator a metal. A partly filled 4f shell has several states in r²SCAN, and a calculation can end in one that is up to 0.1 eV per atom above the lowest.", "r²SCAN can give a metal moments that are too large, or that the real one lacks, and can choose the wrong order."], "structure": {"cell": {"a": 4.459, "b": 4.106, "c": 8.271, "beta": 102.77}, "sites": [["Ce", "2e", 0.0929, 0.25, 0.2021], ["Ru", "2e", 0.385, 0.25, 0.6126], ["Si", "2e", 0.4632, 0.25, 0.9086], ["Si", "2e", 0.8327, 0.25, 0.506]], "relaxed_in": "r²SCAN", "starting_structure": "a calculated one from the Materials Project"}, "values": {"filled_shells": {"Ce 5d": {"electrons_per_atom": 2.4, "centre_eV": -2.65, "lower_mark_eV": -7.8, "upper_mark_eV": -0.5}, "Ce 4f": {"electrons_per_atom": 1.1, "centre_eV": -0.46, "lower_mark_eV": -2.1, "upper_mark_eV": -0.1}, "Ru 4d": {"electrons_per_atom": 7.5, "centre_eV": -2.84, "lower_mark_eV": -5.4, "upper_mark_eV": -1.0}, "Si 3p": {"electrons_per_atom": 2.6, "centre_eV": -3.43, "lower_mark_eV": -6.8, "upper_mark_eV": -1.1}}, "states_at_the_fermi_level_per_eV_per_atom": 0.58, "mean_states_per_eV_per_atom_in_ranges_from_the_fermi_level": {"−1.5 to 0 eV": 0.73, "−0.3 to 0 eV": 0.72, "0 to 0.3 eV": 0.66, "0 to 1.5 eV": 2.08}, "shares_at_the_fermi_level_percent": {"Ce 4f": 52, "Ce 5d": 18, "Si 3p": 13, "Ru 4d": 12, "the rest": 5}, "states_at_the_fermi_level_per_eV_per_atom_of_its_element": {"Ce 5d": 0.41, "Ce 4f": 1.2, "Ru 4d": 0.28, "Si 3p": 0.15}}, "ground_state": {"method": "r²SCAN", "program": "our DFT code", "energy_above_hull_meV_per_atom": 0, "magnetic_order": "antiferromagnetic"}, "notes_on_the_results": {"notes": ["Within 1.5 eV of the Fermi level the density of states, per eV and atom and averaged over about 0.1 eV, is highest (4.64) at +1.30 eV. Within 1.5 eV of the Fermi level it is lowest (0.56) at −0.65 eV."]}, "run_times": {"this_property": ["Our DFT code, r²SCAN single point with density of states (16 atoms, 225 k-points, 1,024-point k-mesh for the density of states, spin-polarised): 2.1 min on 16 vCPUs (AMD EPYC)."]}}